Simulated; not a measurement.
{"step": "SiH2OCH3* → SiHOCH3* + H*", "face": "ZrSi₂(021)", "about": "Part of a network of reactions for the thermal atomic layer deposition of ZrSi2 on itself. The slab was cut from the crystal at rev-vdW-DF2's lattice (a = 3.698, b = 14.789, c = 3.674 Å), and is 8.9 Å thick, with its lowest 56% of atoms held and Si outermost. In rev-vdW-DF2 it had the lowest surface energy, by only 2.8%, of 36 endings of 9 low-index faces that aren't polar, each in its smallest cell, at chemical potentials midway between those of the film's equilibria with its two neighbouring solids. In rev-vdW-DF2's tests of this slab with Cl, CO and an adatom, a finer k-mesh than the energies' moved an energy of adsorption by up to 0.02 eV (1.3%), a wider cell (where the site was the same) by 0.03 eV (2.3%), and more held layers by 0.10 eV (7.1%), where the percentages are of those energies' mean size. By rev-vdW-DF2's static energies this ending would take up more Si even at the film's Si-poor limit, so a lone fragment here binds to a face that would probably be partly covered.", "method": "Plane-wave PAW DFT in our DFT code. rev-vdW-DF2 made the structures and vibrations, from starts that learned potentials proposed, and r²SCAN+rVV10, optB88-vdW and RPBE are single points on those structures. optB88-vdW is close kin to rev-vdW-DF2, so their agreement shows little, and RPBE has no dispersion, so it binds large fragments too weakly. A star marks what is adsorbed. Each fragment is alone in its cell on a clean face, where a film that grows is crowded and rough. Energies are electronic, with no zero-point energy unless they say so. The slab is Zr18Si36, with its lowest 30 atoms held, in a cell of 0.92 nm² by 27.5 Å, with a dipole correction. Its k-mesh is 2×2 shifted for structures and 3×3 for energies, which are extrapolated from a Gaussian smearing of 0.2 eV. Each energy had a search for lower electronic states. rev-vdW-DF2's also tested for a magnet, and the other methods have spin only where it found one. Wavenumbers are with the slab held still, so by the reduced mass the stretch of a bond to one of its atoms is too low, by up to about half where that atom is much the lighter. Reactants and products are each at their lowest found, and apart, from runs that aren't among those timed here. Atoms count as bonded within 1.22 times the sum of their covalent radii plus 0.1 Å, and hollows of different stacking aren't told apart.", "search": "The learned potential PET-MAD began 18 scans and 40 guesses with the bonds half made, and refined the lowest, which it also tried at 24 other places. Another learned potential climbed from 32 copies of the lowest tops. DFT tried 3 of the lowest paths, and a lower one may exist. Moves between sites and conformers are taken to be faster than the step. One calculator jumped between all these structures, which is the likely cause of any warning on its trajectory's energy.", "known_errors": ["Against 15 barriers of small molecules on Ru, Rh, Ir and NiAl, derived from measurements (three are those of functionals that match molecular beams, one of them RPBE), the mean absolute error was 0.41 eV (46% of the mean size) in rev-vdW-DF2, 0.50 (55%) in r²SCAN+rVV10, 0.35 (39%) in optB88-vdW and 0.16 (18%) in RPBE. On average rev-vdW-DF2 put the 7 from the gas 0.56 eV (77%) too low, the 5 splittings on the surface 0.29 eV (31%) too low and the 3 recombinations 0.28 eV (22%) too high. In rev-vdW-DF2, 29 differences between them of over 0.2 eV (0.87 on average) were 58% off, and 86% had the right sign. So rev-vdW-DF2 missed our pass mark (0.2 eV and 25%, with differences under 50% off and 85% right in sign). RPBE met it. Trends between faces are barely tested. No measured case had a halogen, a precursor or a large ligand, or was on Mo or a silicide.", "A random 162 steps were searched again on PET-MAD alone, about three times as hard and from another seed. In rev-vdW-DF2 its top was over 0.1 eV lower (about 14% of a typical barrier) in 24, and that much higher in 11. Only 10 of the lower ones were converged saddles that lead to the products, and those were at most 0.5 eV lower.", "As a test of the program alone, VASP made r²SCAN+rVV10 single points on the same structures for 1099 steps of smaller fragments without spin. Its barriers differed from our DFT code's by a mean 0.004 eV (0.6% of their mean size), and by at most 0.03."], "outcome": "The top is a saddle that was converged on DFT's forces, with a negative curvature along its mode. DFT relaxations from its two sides gave the structures before and after it. Those could stop at 0.05 eV/Å, so either may be a shelf and no true minimum.", "top_above_the_reactants_eV": {"rev-vdW-DF2": 0.51, "r²SCAN+rVV10": 0.54, "optB88-vdW": 0.62, "RPBE": 0.62, "range": "0.11 eV, 19% of their mean size (0.11 eV without RPBE)"}, "reaction_energy_eV": {"rev-vdW-DF2": -0.09, "r²SCAN+rVV10": -0.17, "optB88-vdW": 0.0, "RPBE": 0.0, "range": "0.17 eV, of values near zero (0.17 eV without RPBE)", "signs": "too near zero to tell"}, "rates": {"about": "By transition-state theory, at kT/h over the highest in free energy of the top and the two sides, with no tunnelling, diffusion or count of equivalent paths. Where two fragments meet, a constant is per site, and is to be multiplied by both coverages. The adsorbate's atoms vibrate harmonically on a rigid slab, with imaginary modes and those under 50 cm⁻¹ raised to that, which understates the entropy of what is loosely bound.", "°C": [200, 300, 400], "forward": {"rev-vdW-DF2_zero_point_change_to_the_top_eV": -0.1, "rev-vdW-DF2_prefactor_over_the_top_at_300_°C_per_s": "1.6e+12", "log10_rate_constant_per_s": {"rev-vdW-DF2": [7.7, 8.5, 9.1], "r²SCAN+rVV10": [7.4, 8.3, 8.9], "optB88-vdW": [6.6, 7.6, 8.3], "RPBE": [6.6, 7.6, 8.3], "range": [1.1, 0.9, 0.8], "range_without_RPBE": [1.1, 0.9, 0.8]}}, "backward": {"rev-vdW-DF2_zero_point_change_to_the_top_eV": -0.05, "rev-vdW-DF2_prefactor_over_the_top_at_300_°C_per_s": "7.6e+12", "log10_rate_constant_per_s": {"rev-vdW-DF2": [6.9, 8.0, 8.8], "r²SCAN+rVV10": [5.9, 7.1, 8.0], "optB88-vdW": [6.8, 7.9, 8.7], "RPBE": [6.8, 7.9, 8.7], "range": [1.0, 0.9, 0.8], "range_without_RPBE": [1.0, 0.9, 0.8]}}}, "in_rev-vdW-DF2": {"apart": {"SiH2OCH3*": "O to 1 Zr; Si to 1 Si and 1 Zr", "SiHOCH3*": "O to 1 Zr; Si to 2 Si and 2 Zr", "H*": "H to 1 Si and 1 Zr"}, "along_the_path": {"before": {"eV_against_the_top_on_the_structures_mesh": -0.17, "parting_Si6–H8_Å": 1.7, "bonded": "O to 1 Zr; Si to 2 Si and 2 Zr; H to 1 Zr"}, "top": {"eV_against_the_top_on_the_structures_mesh": 0.0, "parting_Si6–H8_Å": 2.14, "bonded": "O to 1 Zr; Si to 2 Si and 2 Zr; H to 1 Zr"}, "after": {"eV_against_the_top_on_the_structures_mesh": -0.09, "parting_Si6–H8_Å": 2.66, "bonded": "O to 1 Zr; Si to 2 Si and 2 Zr; H to 1 Si and 1 Zr"}}, "at_the_top": {"bonds_to_the_slab_Å": {"O5–Zr(s)": [2.41], "Si6–Si(s)": [2.32, 2.44], "Si6–Zr(s)": [2.89, 3.06], "H8–Zr(s)": [2.0]}, "own_bonds_Å": {"C1–H2": 1.1, "C1–H3": 1.1, "C1–H4": 1.1, "C1–O5": 1.44, "O5–Si6": 1.76, "Si6–H7": 1.5}, "bader_charge_e": -0.5, "bader_charges_e": {"C1": 0.46, "H2": 0.01, "H3": 0.02, "H4": 0.03, "O5": -1.35, "Si6": 1.37, "H7": -0.62, "H8": -0.42}, "work_function_eV": {"clean": 4.95, "with_it": 4.32}, "d_band_centre_of_the_bonded_atoms_when_clean_eV": 1.29, "largest_move_of_a_slab_atom_Å": 0.21, "wavenumbers_cm-1": "613i 86 124 167 190 221 246 273 374 525 561 646 773 990 1123 1144 1287 1407 1431 1433 2118 2908 2982 3015", "structure_Å": "C1 0.00 0.00 2.33; H2 0.83 -0.72 2.43; H3 -0.66 -0.07 3.20; H4 0.40 1.02 2.25; O5 -0.76 -0.27 1.14; Si6 -1.71 -1.75 1.01; H7 -2.07 -2.07 2.42; H8 -3.24 -3.15 0.48; Zr(s) -0.18 -0.28 -1.20; Zr(s) -2.33 -3.41 -1.28; Si(s) -3.10 -0.66 -0.51; Si(s) 0.19 -2.99 0.12"}}, "run_times": ["a search for a fragment's poses with the learned potential PET-MAD (62 atoms): 351 s on 16 vCPUs (AMD EPYC).", "a search for a step's saddles with the learned potential PET-MAD (62 atoms): 294 s on 16 vCPUs (AMD EPYC).", "rev-vdW-DF2 search for a saddle and its ends in our DFT code, with the learned potential PET-MAD choosing the steps, 2 runs (62 atoms): 174 to 310 s each on 16 vCPUs (AMD EPYC).", "rev-vdW-DF2 relaxation of a slab in our DFT code (54 atoms): 18 s on 16 vCPUs (AMD EPYC).", "rev-vdW-DF2 single point on a slab in our DFT code, with a search for lower electronic states, 3 runs (54 to 62 atoms): 10 to 330 s each on 16 vCPUs (AMD EPYC, Intel Xeon).", "r²SCAN+rVV10 single point on a slab in our DFT code, with a search for lower electronic states, 2 runs (54 to 62 atoms): 173 to 227 s each on 16 vCPUs (Intel Xeon).", "optB88-vdW single point on a slab in our DFT code, with a search for lower electronic states, 2 runs (54 to 62 atoms): 36 to 75 s each on 16 vCPUs (AMD EPYC, Intel Xeon).", "RPBE single point on a slab in our DFT code, with a search for lower electronic states, 2 runs (54 to 62 atoms): 42 to 43 s each on 16 vCPUs (Intel Xeon).", "searches for saddles and their ends with a learned potential, and not DFT (62 atoms): 27 s on one shared H100.", "rev-vdW-DF2 force constants of an adsorbate by finite differences in our DFT code, 2 runs (62 atoms): 281 to 501 s each on 16 vCPUs (AMD EPYC, Intel Xeon)."]}